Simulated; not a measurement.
{"formula": "MgAg6Zn3", "space_group": "P2_1/m", "property": "electric field gradients and quadrupole couplings", "method": {"name": "r²SCAN", "program": "dft", "known_error": "In our tests on 74 crystals, 83 quadrupole couplings of various elements lay typically 10% from the measured ones, and within 25% four times in five, though small ones can be far off."}, "caution": "Some of these results are doubtful; see the notes after them.", "values": {"sites": null}, "structure": {"cell": {"a": 8.121, "b": 4.376, "c": 9.372, "beta": 100.87}, "sites": [["Mg", "2e", 0.0566, 0.25, 0.3964], ["Ag", "2e", 0.1688, 0.25, 0.7129], ["Ag", "2e", 0.3729, 0.25, 0.3037], ["Ag", "2e", 0.5405, 0.25, 0.8987], ["Ag", "2e", 0.734, 0.25, 0.4803], ["Ag", "2e", 0.8459, 0.25, 0.7857], ["Ag", "2e", 0.9423, 0.25, 0.0905], ["Zn", "2e", 0.2502, 0.25, 1.014], ["Zn", "2e", 0.4523, 0.25, 0.5996], ["Zn", "2e", 0.6535, 0.25, 0.1869]], "relaxed_in": "r²SCAN", "starting_structure": "a calculated one from the Alexandria database"}, "ground_state": {"method": "r²SCAN", "program": "dft", "energy_above_hull_meV_per_atom": 18, "magnetic_order": "none"}, "notes_on_the_results": {"notes": ["The gradients are for atoms at rest. Vzz is the tensor's principal value of largest size, in 10²¹ V/m², and η its asymmetry. C_Q is the size of eQVzz/h, for ⁶⁷Zn, which has spin 5/2 and Q = +122 mb (Stone, IAEA, INDC(NDS)-0833, 2021). A site's number counts its element's sites in the structure's order. None is given as a value, since a gradient at Zn didn't settle.", "At Zn1, Vzz = −0.30 at 31° to its shortest bond (to Ag) and η = 0.16, so ⁶⁷Zn has C_Q = 0.889 MHz and its highest NQR line at 0.265 MHz. A coarser mesh of k-points changes it by 20%.", "At Zn2, Vzz = −0.60 along b and η = 0.63, so ⁶⁷Zn has C_Q = 1.78 MHz and its highest NQR line at 0.499 MHz. A coarser mesh of k-points changes it by 11%.", "The gradient at Zn3 didn't settle, since its Vzz of about −0.17 changes by 0.05 on a coarser mesh of k-points.", "Vzz at other sites: Mg −0.14, Ag1 +2.31 (with η = 0.91, so of unsure sign), Ag2 +2.39, Ag3 +1.49, Ag4 −1.79, Ag5 +0.75, Ag6 +1.68 (with η = 0.80, so of unsure sign). Vzz at Ag5 is unsure, since it changes much with the k-points.", "At another element's site that isn't called unsure, a coarser mesh of k-points may change the gradient by up to a quarter, or by 0.04 × 10²¹ V/m² where it is small."]}, "run_times": {"this_property": ["r²SCAN single point with electric field gradients, 2 runs (20 atoms): 28 s (280 k-points) and 50 s (560 k-points) on 16 vCPUs (AMD EPYC)."]}}